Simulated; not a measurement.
{"formula": "Ti8Nb2Rh", "space_group": "C2/m", "property": "plasma frequency and Fermi velocity", "method": {"name": "r²SCAN", "program": "The DFT code and BoltzTraP2 26.3.1", "known_error": "In our tests on 28 metals, its plasma frequencies missed the measured ones by 13% in the median and were mostly too high, most of all in the magnets Fe and FeSn, at 1.7 and 2.6 times the measured."}, "notes": ["BoltzTraP2 interpolated the bands from 2261 irreducible k-points. The sums over the Fermi surface are at 300 K, without spin–orbit coupling. The plasma frequency is Drude's, unscreened. All electrons are taken to have one mean free path λ, which isn't calculated. Correlations that make electrons heavier are left out.", "These are the figures of the magnetic order that is given, and can change much with that order."], "caution": "The crystal's structure or ground state is in some doubt; see the notes after the results.", "values": {"plasma_frequency_eV": 2.38, "rms_fermi_velocity_1e5_m_per_s": 1.94, "resistivity_times_mean_free_path_1e-16_ohm_m2": 18.7, "lowest_plasma_frequency_eV": 2.06, "highest_plasma_frequency_eV": 2.6, "resistivity_times_mean_free_path_along_best_axis_1e-16_ohm_m2": 16.3, "resistivity_times_mean_free_path_along_worst_axis_1e-16_ohm_m2": 24.6}, "structure": {"cell": {"a": 15.319, "b": 4.511, "c": 5.369, "beta": 90.49}, "sites": [["Ti", "4i", 0.0819, 0, 0.5854], ["Ti", "4i", 0.1692, 0, 0.0979], ["Ti", "4i", 0.3551, 0, 0.1987], ["Ti", "4i", 0.4554, 0, 0.7245], ["Nb", "4i", 0.2684, 0, 0.6488], ["Rh", "2a", 0, 0, 0]], "relaxed_in": "r²SCAN", "starting_structure": "a calculated one from the Alexandria database"}, "ground_state": {"method": "r²SCAN", "program": "dft", "energy_above_hull_meV_per_atom": 39, "magnetic_order": "antiferromagnetic", "kind_of_order_is_decided_in_this_method": false}, "notes_on_the_results": {"notes": ["The plasma frequency is 2.60 eV along a, 2.45 along b and 2.06 along c, with a root mean square of 2.38. On their own k-mesh, these sums have 0.97 states per eV and atom at the Fermi level.", "The resistivity times λ is 16.3 × 10⁻¹⁶ Ω m² at 6° from the normal to the bc plane, 17.0 along b and 24.6 at 6° from c, with a harmonic mean of 18.7.", "The remaining notes are on the crystal's structure and ground state.", "The magnetic order is undecided, since the lowest states are too close to rank with confidence. DFT often gives a metal weak moments that the real one lacks, so this one's may not be real."]}, "run_times": {"this_property": ["r²SCAN single point with band energies, 11 runs (11 atoms, 480 k-points, spin-polarised): from 66 s (bands at 113 k-points) to 2.2 min (bands at 565 k-points) on 16 vCPUs (AMD EPYC), summing to 16 min.", "BoltzTraP2, band interpolation and Boltzmann transport, 4 runs (11 atoms, 20 bands): from 6 s (113 irreducible k-points) to 29 s (2,261 irreducible k-points) on 4 vCPUs (Intel Xeon), summing to 50 s.", "Together these used 4.4 vCPU-hours."]}}